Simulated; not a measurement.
{"fragment": "CCHCHCHCO", "formula": "C5H3O", "face": "Co(0001)", "about": "Part of a network of reactions for the thermal atomic layer deposition of Co on itself. The slab was cut from the crystal at rev-vdW-DF2's lattice (a = 2.478, c = 4.003 Å), and is 6.0 Å thick, with its lowest 50% of atoms held. It's a magnet in rev-vdW-DF2, with up to 1.7 μB on an atom, and the learned potentials that proposed its structures take no spin. In rev-vdW-DF2's tests of this slab with Cl, CO and an adatom, a finer k-mesh than the energies' moved an energy of adsorption by up to 0.02 eV (1.2%), a wider cell (where the site was the same) by 0.01 eV (0.7%), and more held layers by 0.02 eV (0.9%), where the percentages are of those energies' mean size. r²SCAN+rVV10 makes the clean slab a stronger magnet than rev-vdW-DF2 does (1.80 μB an atom against 1.67), and can stand apart on it: counted from CH₄ and H₂, it puts a C atom 0.67 eV higher, against at most 0.13 on the pure metals without spin.", "method": "Plane-wave PAW DFT. rev-vdW-DF2 made the structures and vibrations, from starts that learned potentials proposed, and r²SCAN+rVV10, optB88-vdW and RPBE are single points on those structures. optB88-vdW is close kin to rev-vdW-DF2, so their agreement shows little, and RPBE has no dispersion, so it binds large fragments too weakly. A star marks what is adsorbed. Each fragment is alone in its cell on a clean face, where a film that grows is crowded and rough. Energies are electronic, with no zero-point energy unless they say so. The slab is Co64, with its lowest 32 atoms held, in a cell of 0.85 nm² by 22.5 Å, with a dipole correction. Its k-mesh is 2×2 shifted for structures and 3×3 shifted for energies, which are extrapolated from a Gaussian smearing of 0.2 eV. Each energy had a search for lower electronic states. rev-vdW-DF2's also tested for a magnet, and the other methods have spin only where it found one. Free molecules and solids were relaxed in rev-vdW-DF2 too, in cells and meshes of their own, and each method has one cutoff for them and the slab. Atoms count as bonded within 1.22 times the sum of their covalent radii plus 0.1 Å, and hollows of different stacking aren't told apart. Wavenumbers are with the slab held still, so by the reduced mass the stretch of a bond to one of its atoms is too low, by up to about half where that atom is much the lighter.", "search": "The learned potential PET-MAD relaxed 112 starts, which were made by docking it at random sites. It then tried 96 changes to the lowest. Another learned potential relaxed 144 more starts. DFT relaxed 5 of the proposed structures.", "known_errors": ["Against 9 binding energies of H, O and small molecules on Ru, Rh and Ir, derived from measurements, the mean absolute error was 0.33 eV (29% of the mean size) in rev-vdW-DF2, 0.49 (43%) in r²SCAN+rVV10, 0.33 (29%) in optB88-vdW and 0.29 (25%) in RPBE. In rev-vdW-DF2, all of them were too strong. RPBE's error is mostly that of NH₃ and two alkanes, which it binds too weakly or not at all. In rev-vdW-DF2, 7 differences between them of over 0.2 eV (0.61 on average) were 25% off, and 100% had the right sign. So rev-vdW-DF2 missed our pass mark (0.2 eV and 25%, with differences under 50% off and 85% right in sign). Trends between faces are barely tested. No measured case had a halogen, a precursor or a large ligand, or was on Mo or a compound.", "A random 75 early fragments were searched again, about three times as hard and from another seed. In rev-vdW-DF2 that found a state over 0.1 eV lower (3% of a mean formation energy) in 6 of them, by at most 0.8 eV. The larger ones among them had had about 50 to 65 starts on PET-MAD, where later ones have 112."], "first_starts_that_became_something_else_on_PET-MAD": {"cyclo[C(O)CCHCHCH]*": 2, "CHCHCHC* + CO*": 1, "CHCCHCHCO*": 1}, "formation_energy_eV": {"reaction": "5 CH4(g) + H2O(g) → CCHCHCHCO* + 9.5 H2(g)", "rev-vdW-DF2": 5.59, "r²SCAN+rVV10": 6.68, "optB88-vdW": 5.65, "RPBE": 7.92, "range": "2.33 eV, 36% of their mean size (1.09 eV without RPBE)", "signs": "agree"}, "in_rev-vdW-DF2": {"bonded": "C to 3 Co; C to 1 Co (×3); C to 2 Co; O to 2 Co", "bonds_to_the_slab_Å": {"C1–Co(s)": [1.84, 1.87, 1.92], "C2–Co(s)": [2.08], "C4–Co(s)": [2.31], "C6–Co(s)": [2.15], "C8–Co(s)": [1.87, 2.03], "O9–Co(s)": [2.11, 2.12]}, "own_bonds_Å": {"C1–C2": 1.41, "C2–H3": 1.09, "C2–C4": 1.45, "C4–H5": 1.09, "C4–C6": 1.41, "C6–H7": 1.09, "C6–C8": 1.45, "C8–O9": 1.32}, "bader_charge_e": -1.24, "bader_charges_e": {"C1": -0.49, "C2": -0.08, "H3": 0.06, "C4": -0.08, "H5": 0.06, "C6": -0.11, "H7": 0.07, "C8": 0.39, "O9": -1.04}, "work_function_eV": {"clean": 5.21, "with_it": 4.62}, "d_band_centre_of_the_bonded_atoms_when_clean_eV": -1.39, "moment_of_the_cell_μB": {"clean": 106.89, "with_it": 103.52}, "largest_move_of_a_slab_atom_Å": 0.22, "wavenumbers_cm-1": "113 153 188 256 287 309 389 442 469 514 551 575 760 764 772 888 950 1046 1131 1163 1213 1321 1355 1412 3037 3051 3077", "poses_and_their_eV_above_it_on_the_structures_mesh": [["C to 3 Co; C to 1 Co (×3); C to 2 Co; O to 2 Co", 0.0], ["C to 3 Co; C to 1 Co (×3); C to 2 Co; O to 2 Co", 0.07], ["C to 3 Co (×2); C to 1 Co (×2); C to 2 Co; H to 1 Co; O to 1 Co", 0.2]], "structure_Å": "C1 0.00 0.00 1.20; C2 -1.09 -0.35 2.03; H3 -1.12 -1.27 2.61; C4 -2.11 0.65 2.30; H5 -2.99 0.34 2.87; C6 -1.87 2.04 2.17; H7 -2.47 2.76 2.74; C8 -0.67 2.50 1.49; O9 -0.11 3.66 1.74; Co(s) -1.31 -0.69 -0.02; Co(s) 0.05 1.50 0.08; Co(s) 1.27 -0.67 0.06; Co(s) -2.55 1.51 0.20; Co(s) -1.25 3.72 -0.03; Co(s) 1.23 3.66 0.11"}, "doubts": ["Some of these results are doubtful; see the notes after them."], "notes_on_the_results": {"doubts": ["It changes the cell's moment by -3.4 μB in rev-vdW-DF2, but by -1.3 in r²SCAN+rVV10, so their magnetic states may differ."]}, "run_times": ["a search for a fragment's poses with the learned potential PET-MAD (73 atoms): 609 s on 16 vCPUs (AMD EPYC).", "relaxations with a learned potential, and not DFT (73 atoms): 27 s on one shared H100.", "rev-vdW-DF2 relaxation of a slab, 6 runs (64 to 73 atoms): 82 to 439 s each on 16 vCPUs (AMD EPYC, Intel Xeon).", "rev-vdW-DF2 single point on a slab, with a search for lower electronic states, 3 runs (64 to 73 atoms): 138 to 294 s each on 16 vCPUs (Intel Xeon).", "r²SCAN+rVV10 single point on a slab, with a search for lower electronic states, 2 runs (64 to 73 atoms): 241 to 280 s each on 16 vCPUs (AMD EPYC).", "optB88-vdW single point on a slab, with a search for lower electronic states, 2 runs (64 to 73 atoms): 183 to 277 s each on 16 vCPUs (AMD EPYC, Intel Xeon).", "RPBE single point on a slab, with a search for lower electronic states, 2 runs (64 to 73 atoms): 124 to 285 s each on 16 vCPUs (AMD EPYC, Intel Xeon).", "rev-vdW-DF2 force constants of an adsorbate by finite differences in the DFT code, 2 runs (73 atoms): 751 to 1,236 s each on 16 vCPUs (AMD EPYC, Intel Xeon)."]}